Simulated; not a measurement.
{"formula": "W2Mo", "space_group": "C2/m", "property": "relaxed structure and formation energy", "method": {"name": "r²SCAN", "program": "dft", "known_error": "On alloys and other crystals with few anions or none in our tests, it missed measured formation enthalpies by 0.05 eV per atom and volumes by 1.5% on average. Its competing phases and elements may have used any of our builds. Put on one zero, their energies agreed within 0.13 meV per atom in nine of ten, but about one magnetic run in fifty ended in another state."}, "notes": ["A learned potential took the relaxation's first steps, and DFT finished it. No distortion of lower symmetry was looked for, except any that an order of spins or orbitals brings, so the crystal may be unstable against one.", "The values with spin–orbit coupling rest on a further run, with no atom moved. All the others leave it out.", "The hull is built from a list of measured and predicted phases of these elements, in the same method. Most of those were relaxed by a learned potential and then loosely by DFT, which in a few left the potential's cell as it was.", "In our tests the cohesive energies of 22 transition metals missed by 0.4 eV per atom on average, and a compound carries its elements' errors in proportion.", "The states at the Fermi level are averaged over about 0.1 eV.", "A label such as W1 counts that element's sites, in the structure's order.", "The formation energy is relative to bcc W and bcc Mo."], "structure": {"cell": {"a": 10.003, "b": 3.163, "c": 6.327, "beta": 108.41}, "sites": [["W", "4i", 0.0005, 0, 0.2494], ["W", "4i", 0.3335, 0, 0.4164], ["Mo", "4i", 0.333, 0, 0.9167]], "relaxed_in": "r²SCAN", "before_relaxation": {"source": "a calculated one from the Alexandria database", "space_group": "C2/m", "cell": {"a": 10.093, "b": 3.172, "c": 6.338, "beta": 108.42}, "sites": [["W", "4i", 0.0003, 0, 0.2496], ["W", "4i", 0.3337, 0, 0.4165], ["Mo", "4i", 0.3336, 0, 0.9169]]}}, "values": {"formation_energy_eV_per_atom": 0.005, "energy_above_hull_meV_per_atom": 10, "cohesive_energy_eV_per_atom": 7.18, "band_gap_eV": 0.0, "states_at_fermi_level_per_eV_per_atom": 0.42, "unenhanced_sommerfeld_coefficient_mJ_per_K2_per_mol_of_atoms": 0.98, "density_g_per_cm3": 16.21, "volume_Å3_per_atom": 15.83, "magnetic_order": "none", "formation_energy_with_spin_orbit_eV_per_atom": 0.011, "band_gap_with_spin_orbit_eV": 0.0, "states_at_fermi_level_with_spin_orbit_per_eV_per_atom": 0.39, "dimensions_of_bonding": 3, "is_polar": false, "nearest_neighbours_Å": {"Mo–Mo": 2.73, "W–Mo": 2.74}, "neighbours": {"W1": "5 Mo (4 at 2.74 and 1 at 3.17 Å) and 9 W (4 at 2.74 and 5 at 3.15 to 3.17 Å)", "W2": "4 Mo (2 at 2.74, 1 at 3.16 and 1 at 3.17 Å) and 10 W (6 at 2.74 and 4 at 3.16 Å)", "Mo": "5 Mo (2 at 2.73, 2 at 3.16 and 1 at 3.17 Å) and 9 W (6 at 2.74, 1 at 3.16 and 2 at 3.17 Å)"}, "lowest_mixture_of_other_formulas": [{"formula": "WMo", "space_group": "Pm-3m", "share_of_atoms": 0.556, "formation_energy_eV_per_atom": -0.008, "structure_is_from": "OQMD"}, {"formula": "W7Mo", "space_group": "R-3m", "share_of_atoms": 0.444, "formation_energy_eV_per_atom": -0.003, "structure_is_from": "Alexandria"}], "energy_above_that_mixture_meV_per_atom": 10}, "notes_on_the_results": {"notes": ["Another structure of this formula, one from Alexandria in space group Fmmm, lies 4 meV per atom below the crystal, which counts as a tie, and has nearly the same volume.", "No lower state came from starting with parallel or opposed spins."]}, "run_times": {"relaxation_and_ground_state": ["The learned potential PET-MAD, first guess at the structure, which DFT may not use (6 atoms): 13 s on 4 vCPUs (AMD EPYC).", "r²SCAN single point, 8 runs (6 atoms): from 14 s (108 k-points, spin-polarised) to 36 s (400 k-points, spin-polarised, light settings) on 4 vCPUs (Intel Xeon), summing to 3.2 min.", "r²SCAN single point, 4 runs (12 atoms, spin-polarised, light settings): from 9 s to 20 s (both of those: 200 k-points) on 16 vCPUs, summing to 60 s.", "r²SCAN relaxation, 2 runs (6 atoms): 12 s (432 k-points, 6 steps) and 23 s (972 k-points, 4 steps) on 16 vCPUs (Intel Xeon).", "r²SCAN single point with band energies (6 atoms, 540 k-points, bands at 614 k-points): 15 s on 16 vCPUs (Intel Xeon).", "r²SCAN single point with density of states (6 atoms, 225 k-points, 1,800-point k-mesh for the density of states): 12 s on 16 vCPUs (Intel Xeon).", "r²SCAN+SOC single point with density of states (6 atoms, 225 k-points, 1,800-point k-mesh for the density of states): 26 s on 16 vCPUs (Intel Xeon).", "Together these used 53 vCPU-minutes."]}}